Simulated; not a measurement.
{"formula": "Mn3Cr3O8", "space_group": "C2/m", "property": "altermagnetism and spin splitting", "method": {"name": "r²SCAN+U (U = 1.7 eV on Mn and 1 eV on Cr)", "program": "dft", "known_error": "Its classing of a given order agreed with a second analysis for all 137 antiferromagnets in our tests, so it is as sure as the calculated order and structure."}, "notes": ["These values belong to the calculated collinear order, which may well not be the real one, and another order would have others.", "The remaining notes are on the crystal's structure and ground state.", "In our tests on oxides, the gap in r²SCAN with a U missed measured ones by 0.5 eV on average, and was about as often too wide as too narrow.", "r²SCAN+U can choose the wrong magnetic order, or give one to a crystal that really has none."], "caution": "The crystal's structure or ground state is in some doubt; see the notes after the results.", "values": {"is_altermagnet": false, "largest_spin_moment_within_a_sphere_μB": 3.97}, "structure": {"cell": {"a": 10.538, "b": 5.945, "c": 5.922, "beta": 124.95}, "sites": [["Mn", "2a", 0, 0, 0], ["Mn", "4i", 0.3784, 0, 0.6323], ["Cr", "2c", 0, 0, 0.5], ["Cr", "4e", 0.25, 0.25, 0], ["O", "4i", 0.2319, 0, 0.7546], ["O", "4i", 0.2518, 0, 0.2224], ["O", "8j", 0.0177, 0.2212, 0.773]], "relaxed_in": "r²SCAN+U (U = 1.7 eV on Mn and 1 eV on Cr)", "starting_structure": "a calculated one from the Materials Project"}, "ground_state": {"method": "r²SCAN+U", "program": "dft", "energy_above_hull_meV_per_atom": 9, "magnetic_order": "antiferromagnetic"}, "notes_on_the_results": {"notes": ["In the calculated order, spins are opposed in all of the Cr1–Mn1 pairs at 2.96 Å and in all of the Cr2–Cr2 pairs at 2.97 Å. An element's sites are numbered as they come in the structure. The real crystal's pattern can be another.", "It isn't an altermagnet, since a translation takes one spin's atoms to the other's, which makes the two spins' bands the same at every k-point. None of the orders that were searched is one.", "The remaining notes are on the crystal's structure and ground state.", "In rougher runs, whose k-points may differ, another magnetic order has nearly the lowest one's energy, and a gap in r²SCAN+U that is about 0.4 eV narrower.", "In its magnetic order, a distortion shifts atoms by up to 0.01 Å, which is averaged out in the structure that is given."]}}